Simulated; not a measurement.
{"formula": "Tm5V2O12", "space_group": "C2/m", "property": "effective masses", "method": {"name": "r²SCAN+U without spin–orbit coupling or phonons, as the bare bands' conductivity masses, averaged over each edge's carriers at 300 K", "program": "Our DFT code and BoltzTraP2 26.3.1"}, "notes": ["A carrier's mass is the harmonic mean over directions.", "The distance to the next band is the least at one k-point, among the states within 0.1 eV of the edge.", "Real 4f levels, which are left out, can lie within the gap, and then take the place of a band edge.", "The moments are held in their order, which a real crystal may have lost at 300 K. Another order, even of nearly the same energy, can halve or double a heavy mass.", "Values are capped at 50 mₑ. A heavier mass is only rough, and the interpolation's noise can make it far too light.", "These masses can depend strongly on the U, and with the same U two codes differed by a quarter in one of our tests. Real carriers in such a crystal may hop as small polarons, which are left out.", "The remaining notes are on the crystal's structure and ground state.", "Tm is calculated as trivalent, with its 4f electrons held in the core, so their moment and levels are left out. Its PAW file is pslibrary's, regenerated with an added f projector that was set by agreement with VASP.", "Tm's empty 4f level may really lie below the conduction band, and narrow the gap.", "r²SCAN+U can choose the wrong magnetic order, or give one to a crystal that really has none.", "A U can give moments to a compound with one d electron that really has none, as it does the metal SrVO₃, and VO₂, whose ions really pair."], "caution": "Some of these results are doubtful; see the notes after them.", "values": {"electron_mass_mₑ": "over 50", "electron_masses_by_direction_mₑ": {"along b": "over 50", "at 3° from c": "over 50", "at 3° from the normal to the bc plane": "over 50"}, "electron_density_of_states_mass_mₑ": 22, "effective_density_of_conduction_states_at_300_K_per_cm3": 2.7e+21, "distance_to_the_next_conduction_band_of_its_spin_eV": 0.3, "hole_mass_mₑ": 9.8, "hole_masses_by_direction_mₑ": {"along b": 3.6, "at 3° from c": 40, "at 3° from the normal to the bc plane": "over 50"}, "hole_density_of_states_mass_mₑ": 13, "effective_density_of_valence_states_at_300_K_per_cm3": 1.1e+21, "distance_to_the_next_valence_band_of_its_spin_eV": 0.68}, "structure": {"cell": {"a": 11.93, "b": 5.658, "c": 7.132, "beta": 107.51}, "sites": [["Tm", "2a", 0, 0, 0], ["Tm", "4i", 0.3054, 0, 0.1411], ["Tm", "4i", 0.3113, 0, 0.6713], ["V", "4h", 0, 0.2332, 0.5], ["O", "4i", 0.0004, 0, 0.6874], ["O", "4i", 0.4997, 0, 0.3174], ["O", "8j", 0.1533, 0.2506, 0.0755], ["O", "8j", 0.1606, 0.2591, 0.5801]], "relaxed_in": "r²SCAN+U (U = 1 eV on V)", "starting_structure": "a calculated one from the Alexandria database"}, "ground_state": {"method": "r²SCAN+U", "program": "our DFT code", "energy_above_hull_meV_per_atom": 7, "magnetic_order_without_4f_moments": "antiferromagnetic"}, "notes_on_the_results": {"notes": ["Electrons: 100 mₑ along b, 180 at 3° from c and 1600 at 3° from the normal to the bc plane, with a harmonic mean of 190. Their density-of-states mass, with all bands and valleys, is 22.3 mₑ. At the edge's own wavevector, the next band of its spin lies 0.48 eV higher. Among the states within 0.1 eV of the edge, that vertical distance falls to about 0.30 eV.", "Holes: 3.60 mₑ along b, 39.9 at 3° from c and 200 at 3° from the normal to the bc plane, with a harmonic mean of 9.76. Their density-of-states mass, with all bands and valleys, is 12.6 mₑ. At the edge's own wavevector, the next band of its spin lies 0.96 eV lower. Among the states within 0.1 eV of the edge, that vertical distance falls to about 0.68 eV.", "The gap of these bands, 1.17 eV, is well under HSE06's, 1.95, but HSE06 can overstate the gaps of such compounds, so either may be the nearer.", "The magnetic cell is twice as large as the crystal's primitive cell. That folds the bands, so the next band can be the same one, brought from another wavevector."], "on_the_method": {"known_error": "We have no test on magnets or on bands as narrow as its electrons' and holes', whose masses depend strongly on the functional and the U, and whose real carriers often hop as small polarons."}}, "run_times": {"this_property": ["Our DFT code, r²SCAN+U single point with band energies, 4 runs (38 atoms, 288 k-points, spin-polarised): from 5.4 min (bands at 62 k-points) to 11 min (bands at 320 k-points) on 16 vCPUs (Intel Xeon), summing to 35 min.", "BoltzTraP2, band interpolation and Boltzmann transport (38 atoms, 8 bands, 328 irreducible k-points): 3 s on 4 vCPUs (AMD EPYC).", "Together these used 9.4 vCPU-hours."]}}